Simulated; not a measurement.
{"formula": "TiVMnCo", "space_group": "P4mm", "property": "Bader charges", "method": {"name": "r²SCAN, with Bader's analysis of the density", "program": "our DFT code", "known_error": "In our tests on over 100 crystals, our DFT code's and VASP's mean charges of an element differed by 0.01 e in the median, and by about 0.3 e at most, in perchlorates, where our DFT code's match a calculation with all the electrons."}, "notes": ["A Bader charge is not an oxidation state: in a salt it's usually smaller, and in an alloy it also counts how the atoms share the space.", "Our own script averages the atoms' charges, and gives any maximum of the density on a bond between two like atoms of a non-metal or metalloid to those atoms.", "Electrons between the atoms, as in an electride, count as an atom's unless the density has a maximum there.", "The remaining notes are on the crystal's structure and ground state.", "r²SCAN puts the magnetic metals Cr, Fe and Co too low in energy beside many of their compounds, so one that has been made can seem unstable, most of all where that element is among its competing phases.", "r²SCAN can give a metal moments that are too large, or that the real one lacks, and can choose the wrong order."], "structure": {"cell": {"a": 2.925, "c": 5.809}, "sites": [["Ti", "1a", 0, 0, 0], ["V", "1a", 0, 0, 0.4907], ["Mn", "1b", 0.5, 0.5, 0.2612], ["Co", "1b", 0.5, 0.5, 0.7416]], "relaxed_in": "r²SCAN", "starting_structure": "a calculated one from the Alexandria database"}, "values": {"mean_charges_e": {"Ti": 1.25, "V": 0.83, "Mn": -0.95, "Co": -1.12}, "mean_basin_volumes_Å3": {"Ti": 9.6, "V": 10.2, "Mn": 14.7, "Co": 15.2}}, "ground_state": {"method": "r²SCAN", "program": "our DFT code", "energy_above_hull_meV_per_atom": 112, "magnetic_order": "ferrimagnetic"}, "run_times": {"this_property": ["Our DFT code, r²SCAN single point with Bader charges (4 atoms, 4,096 k-points, spin-polarised): 2.9 min on 4 vCPUs (AMD EPYC)."]}}